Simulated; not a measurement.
{"formula": "TlBS3", "space_group": "P2_1/c", "property": "Seebeck coefficient against doping and temperature", "of": {"carriers": "electrons"}, "method": {"name": "Boltzmann equation at a constant relaxation time, on r²SCAN's bands with spin–orbit coupling", "program": "The DFT code and BoltzTraP2 26.3.1", "known_error": "In our only tests with gaps over 1 eV in r²SCAN, on three oxides and TiCoSb, whose gaps reach 2.2 eV, it fell short of all 14 measured coefficients, typically by a third. Our checks add no k-points between the lines that a note describes, so a value can occasionally be off by several times what they show, above all where many bands cross near an edge, as in a supercell."}, "notes": ["Each mass is that of one parabolic band with as many electrons and the same conductivity or Seebeck coefficient.", "The values without an axis are for grains of all orientations side by side. In so low a symmetry the axes are the conductivity's principal ones, which are found anew at each doping and temperature.", "While one sign of carrier conducts, the coefficient depends on how the relaxation time changes with energy, and not on its length. The second set of values has scattering in proportion to the density of states, which in doped crystals missed measurements by more, nearly always falling short, and sometimes had the wrong sign.", "The highest power factor is sought among the dopings of 10¹⁷ to 10²¹ per cm³ that give the coefficient the carriers' own sign, and leave the Fermi level within 0.5 eV of the gap.", "Doping only moves the Fermi level in the static crystal's bands, which is crude at 10²¹ per cm³. Phonon drag and polarons are left out, and whether the crystal can be so doped or so heated isn't calculated.", "The remaining notes are on the crystal's structure and ground state.", "The gap in r²SCAN is typically 20 to 30% too narrow, by our tests.", "With spin–orbit coupling a gap in r²SCAN is usually too narrow, so it needn't be nearer the real one than the gap without."], "structure": {"cell": {"a": 6.954, "b": 11.937, "c": 5.796, "beta": 113.43}, "sites": [["Tl", "4e", 0.2485, 0.087, 0.2737], ["B", "4e", 0.1997, 0.7298, 0.1416], ["S", "4e", 0.0347, 0.6967, 0.7973], ["S", "4e", 0.31, 0.5962, 0.3299], ["S", "4e", 0.4441, 0.6816, 0.6694]], "relaxed_in": "r²SCAN", "starting_structure": "a measured one from the Crystallography Open Database"}, "values": {"net_doping_per_cm3": [1e+18, 1e+19, 1e+20, 1e+21], "seebeck_coefficient_microvolt_per_K": {"300 K": [-519, -324, -150, -50], "600 K": [-629, -431, -242, -91], "900 K": [-692, -494, -299, -125]}, "seebeck_coefficient_with_scattering_by_density_of_states_microvolt_per_K": {"300 K": [-454, -259, -89, 22], "600 K": [-550, -353, -163, -8], "900 K": [-613, -415, -220, -46]}, "seebeck_coefficient_by_axis_microvolt_per_K": {"best conducting": {"300 K": [-519, -323, -148, -49], "600 K": [-626, -428, -238, -88], "900 K": [-687, -489, -294, -118]}, "second": {"300 K": [-519, -323, -149, -39], "600 K": [-622, -424, -234, -77], "900 K": [-682, -484, -288, -112]}, "third": {"300 K": [-521, -326, -158, -76], "600 K": [-654, -457, -270, -124], "900 K": [-726, -528, -334, -159]}}, "conductivity_over_relaxation_time_1e18_per_ohm_m_s": {"300 K": [0.038, 0.38, 3.5, 20], "600 K": [0.028, 0.28, 2.6, 17], "900 K": [0.02, 0.19, 1.9, 13]}, "conductivity_over_relaxation_time_by_axis_1e18_per_ohm_m_s": {"best conducting": {"300 K": [0.05, 0.49, 4.5, 25], "600 K": [0.036, 0.36, 3.3, 21], "900 K": [0.025, 0.25, 2.4, 17]}, "second": {"300 K": [0.049, 0.48, 4.4, 24], "600 K": [0.035, 0.34, 3.2, 19], "900 K": [0.023, 0.23, 2.2, 15]}, "third": {"300 K": [0.016, 0.16, 1.5, 12], "600 K": [0.013, 0.13, 1.3, 10], "900 K": [0.011, 0.11, 1.0, 8.7]}}, "undoped_seebeck_coefficient_microvolt_per_K": {"900 K": -273}, "undoped_seebeck_coefficient_with_scattering_by_density_of_states_microvolt_per_K": {"900 K": -393}, "undoped_seebeck_coefficient_by_axis_microvolt_per_K": {"best conducting": {"900 K": -176}, "second": {"900 K": -587}, "third": {"900 K": -16}}, "undoped_conductivity_over_relaxation_time_1e18_per_ohm_m_s": {"900 K": 7.9e-05}, "undoped_conductivity_over_relaxation_time_by_axis_1e18_per_ohm_m_s": {"best conducting": {"900 K": 8.6e-05}, "second": {"900 K": 8.3e-05}, "third": {"900 K": 6.8e-05}}, "undoped_carriers_of_each_sign_per_cm3": {"900 K": 2500000000000000.0}, "fermi_level_above_the_conduction_band_bottom_eV": {"300 K": [-0.09, -0.03, 0.05, 0.2], "600 K": [-0.25, -0.13, 0.0, 0.17], "900 K": [-0.45, -0.27, -0.09, 0.13]}, "conductivity_mass_in_electron_masses": {"300 K": [0.74, 0.74, 0.81, 1.4], "600 K": [1.0, 1.0, 1.1, 1.7], "900 K": [1.4, 1.4, 1.5, 2.1]}, "seebeck_mass_in_electron_masses": {"300 K": [1.2, 1.2, 1.3, 1.7], "600 K": [1.4, 1.4, 1.5, 1.6], "900 K": [1.6, 1.6, 1.6, 1.6]}, "highest_power_factor_over_relaxation_time_1e10_W_per_m_K2_s": {"300 K": 7.8, "600 K": 18, "900 K": 24}, "doping_at_that_power_factor_per_cm3": {"300 K": 1e+20, "600 K": 3e+20, "900 K": 5e+20}, "seebeck_coefficient_at_that_power_factor_microvolt_per_K": {"300 K": -131, "600 K": -159, "900 K": -179}, "gap_of_these_bands_eV": 1.84}, "ground_state": {"method": "r²SCAN", "program": "dft", "energy_above_hull_meV_per_atom": 8, "magnetic_order": "none"}, "notes_on_the_results": {"notes": ["The bands have a gap of 1.84 eV, against a gap of 1.95 eV without spin–orbit coupling.", "Within 0.3 eV of their bottom, the conduction bands have minima at a point near k = (0.13, 0, 0.29) (2 valleys), at a point near k = (0.48, 0.5, −0.21) (2 valleys, 0.24 eV higher) and at a point near k = (0.35, 0, 0.26) (2 valleys, 0.24 eV higher). Here k is in the reciprocal axes of the conventional cell. Valleys with a barrier of under 15 meV between them count as one. Where two bands cross, the interpolation can make the crossing look like a valley.", "The sums count the calculated bands' states within 1.2 eV of the band edges, with BoltzTraP2's limit on the Fermi function's argument (fd._FD_XMAX) set to 60. For the second set, our script finds the mean squared velocity at each energy in bins of 0.005 meV, on up to eight randomly shifted k-meshes.", "BoltzTraP2 interpolated the bands from 1,107 k-points that symmetry leaves distinct, and misses further points near the edges by about 1 meV. The crystal's lattice planes lie up to 11.9 Å apart, so each k-point near a band edge was put on a line of 16 across the zone, at right angles to those planes. As a check, the sums were repeated with lines of half as many, and with a Fourier series that is smoother from one line to the next, each time with other random shifts. That changes the given tables of Seebeck coefficients and conductivities by 5% or less, with a coefficient's size taken as at least 86 μV/K and at most 500.", "The undoped values hang on the gap, and the coefficient above all on the assumption that electrons and holes have the same relaxation time. At 900 K they hold only for a perfect crystal, since a real one's defects can outnumber so few carriers. At 300 and 600 K so few carriers cross the gap that they aren't given."]}, "run_times": {"this_property": ["r²SCAN+SOC single point with band energies, 3 runs (20 atoms, 24 k-points): from 33 s (bands at 38 k-points) to 91 s (bands at 162 k-points) on 16 vCPUs, summing to 3.1 min.", "r²SCAN+SOC single point with band energies, 4 runs (20 atoms, 24 k-points): from 2.5 min to 4.4 min (both of those: bands at 221 k-points) on 16 vCPUs (Intel Xeon), summing to 14 min.", "BoltzTraP2, band interpolation and Boltzmann transport, 3 runs (20 atoms, 13 bands): from 16 s (593 irreducible k-points) to 20 s (1,107 irreducible k-points) on 4 vCPUs (AMD EPYC), summing to 56 s.", "BoltzTraP2, band interpolation and search for valleys (20 atoms, 13 bands, 230 irreducible k-points): 2 s on 4 vCPUs (AMD EPYC).", "Together these used 4.6 vCPU-hours."]}}